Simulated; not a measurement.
{"formula": "MgZnS2", "space_group": "R3m", "property": "Seebeck coefficient against doping and temperature", "of": {"carriers": "electrons"}, "method": {"name": "Boltzmann equation at a constant relaxation time, on HSE06's bands with spin–orbit coupling, as our own script fitted them to its levels and r²SCAN's", "program": "The DFT code and BoltzTraP2 26.3.1", "known_error": "In our only tests with gaps over 1 eV in r²SCAN, on three oxides and TiCoSb, whose gaps reach 2.2 eV, it fell short of all 14 measured coefficients, typically by a third."}, "notes": ["BoltzTraP2 interpolated the bands from 211 k-points that symmetry leaves distinct, and misses further points near the edges by about 1 meV.", "Each mass is that of one parabolic band with as many electrons and the same conductivity or Seebeck coefficient.", "The values without an axis are for grains of all orientations side by side.", "While one sign of carrier conducts, the coefficient depends on how the relaxation time changes with energy, and not on its length. The second set of values has scattering in proportion to the density of states, which in doped crystals missed measurements by more, nearly always falling short, and sometimes had the wrong sign.", "The highest power factor is sought among the dopings of 10¹⁷ to 10²¹ per cm³ that give the coefficient the carriers' own sign, and leave the Fermi level within 0.5 eV of the gap.", "Doping only moves the Fermi level in the static crystal's bands, which is crude at 10²¹ per cm³. Phonon drag and polarons are left out, and whether the crystal can be so doped or so heated isn't calculated.", "The remaining notes are on the crystal's structure and ground state.", "The gap in r²SCAN is typically 20 to 30% too narrow, by our tests."], "caution": "Some of these results are doubtful; see the notes after them.", "structure": {"cell": {"a": 3.904, "c": 19.182}, "sites": [["Mg", "3a", 0, 0, 0], ["Zn", "3a", 0, 0, 0.4997], ["S", "3a", 0, 0, 0.378], ["S", "3a", 0, 0, 0.8721]], "relaxed_in": "r²SCAN", "starting_structure": "a calculated one from the Alexandria database"}, "values": {"net_doping_per_cm3": [1e+18, 1e+19, 1e+20, 1e+21], "seebeck_coefficient_microvolt_per_K": {"300 K": [-303, -128, -34, null], "600 K": [-393, -204, -66, null], "900 K": [-447, -254, -96, null]}, "seebeck_coefficient_with_scattering_by_density_of_states_microvolt_per_K": {"300 K": [-254, -91, -16, null], "600 K": [-342, -157, -34, null], "900 K": [-393, -202, -53, null]}, "seebeck_coefficient_by_axis_microvolt_per_K": {"a": {"300 K": [-303, -128, -34, null], "600 K": [-393, -204, -67, null], "900 K": [-448, -255, -97, null]}, "c": {"300 K": [-302, -127, -33, null], "600 K": [-392, -203, -65, null], "900 K": [-446, -253, -94, null]}}, "conductivity_over_relaxation_time_1e18_per_ohm_m_s": {"300 K": [0.12, 1.2, 10, null], "600 K": [0.12, 1.1, 10, null], "900 K": [0.11, 1.1, 9.8, null]}, "conductivity_over_relaxation_time_by_axis_1e18_per_ohm_m_s": {"a": {"300 K": [0.13, 1.3, 11, null], "600 K": [0.13, 1.2, 11, null], "900 K": [0.12, 1.2, 11, null]}, "c": {"300 K": [0.1, 1.0, 8.4, null], "600 K": [0.097, 0.96, 8.2, null], "900 K": [0.093, 0.91, 8.0, null]}}, "fermi_level_above_the_conduction_band_bottom_eV": {"300 K": [-0.02, 0.06, 0.31, null], "600 K": [-0.1, 0.03, 0.31, null], "900 K": [-0.21, -0.02, 0.29, null]}, "conductivity_mass_in_electron_masses": {"300 K": [0.23, 0.24, 0.28, null], "600 K": [0.24, 0.25, 0.28, null], "900 K": [0.25, 0.26, 0.29, null]}, "seebeck_mass_in_electron_masses": {"300 K": [0.22, 0.23, 0.24, null], "600 K": [0.23, 0.23, 0.24, null], "900 K": [0.23, 0.23, 0.25, null]}, "highest_power_factor_over_relaxation_time_1e10_W_per_m_K2_s": {"300 K": 2.0, "600 K": 5.4, "900 K": 9.6}, "doping_at_that_power_factor_per_cm3": {"300 K": 1e+19, "600 K": 3e+19, "900 K": 5e+19}, "seebeck_coefficient_at_that_power_factor_microvolt_per_K": {"300 K": -130, "600 K": -136, "900 K": -136}, "gap_of_these_bands_eV": 3.61}, "ground_state": {"method": "r²SCAN", "program": "dft", "energy_above_hull_meV_per_atom": 34, "magnetic_order": "none"}, "notes_on_the_results": {"notes": ["The bands are r²SCAN's, corrected by a fit to HSE06's own levels at 58 k-points. Near the edges the fit misses a point that is left out of it by about 2 meV, on average.", "The bands have a gap of 3.61 eV, against a gap of 3.01 eV in r²SCAN with spin–orbit coupling.", "Within 0.3 eV of their bottom, the conduction bands have minima at Γ (one valley).", "A null Seebeck coefficient at one doping is where the Fermi level would lie over 0.5 eV beyond the gap, which wasn't calculated."]}, "run_times": {"this_property": ["r²SCAN+SOC single point with band energies, 4 runs (4 atoms, 108 k-points): from 4 s (bands at 14 k-points) to 10 s (bands at 58 k-points) on 4 vCPUs (AMD EPYC), summing to 29 s.", "r²SCAN+SOC single point with band energies (4 atoms, 108 k-points, bands at 113 k-points): 9 s on 16 vCPUs (Intel Xeon).", "Gaussian-process model of a hybrid's correction to the bands, 3 runs: 1 to 3 s each on 4 vCPUs (AMD EPYC), summing to 6 s.", "HSE06+SOC single point with band energies, 2 runs (4 atoms, 64 k-points, light settings): 27 s (bands at 20 k-points) and 32 s (bands at 28 k-points) on 16 vCPUs (AMD EPYC).", "BoltzTraP2, band interpolation and Boltzmann transport (4 atoms, 12 bands, 211 irreducible k-points): 10 s on 4 vCPUs (AMD EPYC).", "BoltzTraP2, band interpolation and search for valleys (4 atoms, 12 bands, 211 irreducible k-points): 5 s on 4 vCPUs (AMD EPYC).", "Together these used 21 vCPU-minutes."]}}